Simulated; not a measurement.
{"formula": "Mn2Mo3O8", "space_group": "P6_3mc", "property": "the gap and the moments in a hybrid functional", "method": {"name": "a hybrid functional, starting from the crystal as relaxed in r²SCAN+U (U = 1.7 eV on Mn and 2.7 eV on Mo)", "program": "dft", "settings": {"hybrid": "B3LYP"}, "run_in": "B3LYP", "as_run": ["The DFT code calculated the crystal as relaxed in r²SCAN+U, with no atom moved and in its magnetic order, in B3LYP, which has 20% exact exchange at every range, with parameters fitted to molecules."], "in_general": "Bands and any moments are made self-consistent in the hybrid from the ground state's magnetic order, with atoms held and without spin–orbit coupling. The less a crystal screens, the more exact exchange it needs. In our tests against 125 nonmagnetic solids' measured gaps, HSE06 was mostly nearer where PBE0 gave under 5 eV, which averaged 0.5 too wide. PBE0 was nearer above. Beyond 6.5 eV both fell short. The DFT code gives the levels and the moments, and our own scripts find the band edges among them."}, "notes": ["The DFT code calculated the crystal as relaxed in r²SCAN+U, with no atom moved and in its magnetic order, in B3LYP, which has 20% exact exchange at every range, with parameters fitted to molecules."], "structure": {"cell": {"a": 5.799, "c": 10.303}, "sites": [["Mn", "2b", "1/3", "2/3", 0], ["Mn", "2b", "1/3", "2/3", 0.4381], ["Mo", "6c", 0.1453, 0.8547, 0.7021], ["O", "2a", 0, 0, 0.0637], ["O", "2b", "1/3", "2/3", 0.8031], ["O", "6c", 0.1644, 0.8356, 0.3159], ["O", "6c", 0.4876, 0.5124, 0.5929]], "relaxed_in": "r²SCAN+U (U = 1.7 eV on Mn and 2.7 eV on Mo)", "starting_structure": "a measured one from the Crystallography Open Database"}, "values": {"band_gap_by_B3LYP_in_eV": 2.9}, "notes_on_the_results": {"notes": ["Band gap (B3LYP): 2.90 eV, direct, at M. The conduction bands are as low at L, to within 0.01 eV. r²SCAN+U's own gap is 1.98 eV, and direct.", "Moments in B3LYP: Mn1 4.01 (4.03 before), Mn2 4.16 (4.17 before) μB, with a net moment of 0.00 μB per formula unit."]}, "run_times": {"this_calculation": ["B3LYP single point with band energies (26 atoms, 32 k-points, bands at 2 k-points, spin-polarised): 3.1 min on 16 vCPUs (AMD EPYC)."]}}